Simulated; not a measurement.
{"formula": "La2MnO2Se2", "space_group": "Cmc2_1", "property": "dielectric response", "method": {"name": "r²SCAN finite displacements for the vibrations and the Born charges, by forces and Berry phases, and HSE06 perturbation theory for the electronic permittivity, at 0 K, in its magnetic order and averaged over that order's domains", "program": "dft", "known_error": "In our tests of this method on magnetic insulators in which HSE06 gave a value, most of them with a U, the electronic permittivity was typically 5% from the measured one (12 crystals, whose mean errors reached 10%), and the static one typically 7% (15, many measured at room temperature, whose mean errors reached 21%)."}, "notes": ["The indices and the reflectance, at normal incidence, hold well below the gap and above the vibrations, and the polarisability is by Clausius and Mossotti's relation. A single permittivity is a mean over directions, and the single index and the reflectance follow from the mean electronic permittivity. The principal indices are listed lowest first, and the birefringence is their spread.", "Tensors have x along a and y in the plane of a and b, and a Born tensor is that of the atom at its site's listed position, with a row for each direction of the field. An element's sites are numbered in the structure's order.", "The listed frequencies are harmonic, at Γ and transverse, with each degenerate set given once. Stability away from Γ wasn't calculated.", "The static permittivity is for a cell that keeps its shape, so it leaves out any part from a piezoelectric strain.", "The remaining notes are on the crystal's structure and ground state.", "r²SCAN can choose the wrong magnetic order, or give one to a crystal that really has none."], "caution": "Some of these results are doubtful; see the notes after them.", "values": {"static_permittivity": 21.2, "electronic_permittivity": 5.85, "ionic_permittivity": 15.4, "refractive_index": 2.42, "principal_refractive_indices": [2.361, 2.443, 2.452], "birefringence": 0.091, "reflectance_below_the_gap": 0.172, "electronic_polarisability_Å3_per_formula_unit": 21.5, "static_permittivity_tensor": [[25.7, 0, 0], [0, 21.2, 0], [0, 0, 16.8]], "electronic_permittivity_tensor": [[5.97, 0, 0], [0, 6.01, 0], [0, 0, 5.57]], "born_charges_e": [{"site": "La1", "mean": 4.16, "tensor": [[4.6, 0, 0], [0, 4.25, 0.07], [0, -0.28, 3.62]]}, {"site": "La2", "mean": 4.45, "tensor": [[4.61, 0, 0], [0, 4.57, -0.05], [0, 0.04, 4.18]]}, {"site": "La3", "mean": 4.37, "tensor": [[4.51, 0, 0], [0, 4.3, -0.1], [0, -0.47, 4.31]]}, {"site": "La4", "mean": 4.3, "tensor": [[4.59, 0, 0], [0, 4.33, -0.07], [0, 0.01, 3.96]]}, {"site": "Mn1", "mean": 2.64, "tensor": [[2.48, 0, 0], [0, 2.92, -0.03], [0, -0.05, 2.51]]}, {"site": "Mn2", "mean": 2.02, "tensor": [[1.77, 0, 0], [0, 2.27, -0.07], [0, -0.05, 2.03]]}, {"site": "O1", "mean": -3.04, "tensor": [[-3.12, 0, 0], [0, -3.24, -0.21], [0, 0, -2.75]]}, {"site": "O2", "mean": -3.07, "tensor": [[-2.95, 0, 0], [0, -3.38, 0.1], [0, -0.15, -2.89]]}, {"site": "O3", "mean": -3.06, "tensor": [[-3.2, 0, 0], [0, -2.87, -0.42], [0, -0.18, -3.11]]}, {"site": "O4", "mean": -2.91, "tensor": [[-3.11, 0, 0], [0, -2.9, 0.4], [0, 0.18, -2.72]]}, {"site": "Se1", "mean": -2.37, "tensor": [[-2.57, 0, 0], [0, -2.44, -0.26], [0, -0.24, -2.1]]}, {"site": "Se2", "mean": -2.51, "tensor": [[-2.37, 0, 0], [0, -2.93, 0.21], [0, 0.13, -2.23]]}, {"site": "Se3", "mean": -2.4, "tensor": [[-2.38, 0, 0], [0, -2.28, 0.13], [0, 0.16, -2.53]]}, {"site": "Se4", "mean": -2.59, "tensor": [[-2.87, 0, 0], [0, -2.62, -0.12], [0, -0.24, -2.28]]}], "infrared_active_frequencies_cm-1": [38, 56, 57, 60, 67, 70, 72, 75, 78, 81, 82, 84, 86, 87, 92, 93, 95, 97, 104, 104, 106, 110, 112, 116, 128, 128, 129, 133, 136, 136, 145, 149, 149, 156, 164, 170, 173, 179, 186, 187, 193, 194, 198, 221, 221, 226, 237, 303, 305, 306, 319, 326, 333, 357, 368, 368, 373, 389, 408, 420, 445, 451, 461, 504, 509, 525, 544], "permittivity_that_each_adds": [0.03, 0.0, 0.47, 2.12, 0.28, 0.09, 0.44, 0.76, 0.01, 0.31, 0.17, 0.02, 0.01, 0.22, 0.05, 0.84, 0.1, 0.78, 0.09, 0.0, 1.63, 0.3, 0.07, 0.0, 0.0, 1.52, 0.11, 0.0, 0.11, 0.07, 0.02, 0.02, 0.04, 0.18, 0.16, 0.02, 0.11, 0.0, 0.0, 0.0, 0.01, 0.31, 0.06, 0.0, 0.33, 0.14, 0.01, 1.53, 0.05, 0.01, 0.13, 0.08, 0.17, 0.02, 0.02, 0.13, 0.16, 0.58, 0.01, 0.19, 0.02, 0.02, 0.05, 0.0, 0.06, 0.12, 0.0], "other_optical_frequencies_cm-1": [39, 46, 63, 80, 93, 98, 101, 104, 117, 194, 301, 330, 365, 408], "highest_polar_longitudinal_frequency_cm-1": 552}, "structure": {"cell": {"a": 4.017, "b": 16.494, "c": 17.57}, "sites": [["La", "4a", 0, 0.0742, 0], ["La", "4a", 0, 0.0768, 0.3275], ["La", "4a", 0, 0.2258, 0.8224], ["La", "4a", 0, 0.2334, 0.5036], ["Mn", "4a", 0, 0.3645, 0.6644], ["Mn", "4a", 0, 0.4132, 0.136], ["O", "4a", 0, 0.2083, 0.9587], ["O", "4a", 0, 0.2115, 0.3682], ["O", "4a", 0, 0.3684, 0.776], ["O", "4a", 0, 0.3709, 0.553], ["Se", "4a", 0, 0.003, 0.1656], ["Se", "4a", 0, 0.2634, 0.1645], ["Se", "4a", 0, 0.4177, 0.9885], ["Se", "4a", 0, 0.4242, 0.3515]], "relaxed_in": "r²SCAN", "starting_structure": "a calculated one from the Materials Project"}, "ground_state": {"method": "r²SCAN", "program": "dft", "energy_above_hull_meV_per_atom": 18, "magnetic_order": "antiferromagnetic"}, "notes_on_the_results": {"notes": ["Those differ slightly, which adds to the error of any difference between the runs, and can by itself fail a check.", "Perturbation theory here doesn't take r²SCAN with spin, so the electronic permittivity is HSE06's, on the same structure. The field's k-mesh was a little too coarse. So HSE06's response is corrected by half of the change that PBEsol+U shows from that mesh to a converged one, since HSE06's electronic permittivity changed by about that share in our tests. Uncorrected, the mean electronic permittivity is 5.79.", "Of the 15.4 that the ions add to the mean permittivity, 2.12 comes from the vibration at 60 cm⁻¹ (kinetic energy 45% Mn, 36% Se and 19% La), 1.63 from that at 106 cm⁻¹ (74% Se and 23% La) and 1.53 from that at 303 cm⁻¹ (93% O). The lowest vibration that adds 0.1 or more is at 57 cm⁻¹ (55% La, 23% Mn and 19% Se), and adds 0.47. The polar vibrations' mean frequency, weighted by what each adds and taken over inverse squares, is 95 cm⁻¹.", "The lowest optical vibration's kinetic energy is 69% La and 23% Se, and the highest one's 78% O and 21% Mn.", "For comparison, the crystal was relaxed again and calculated wholly in PBEsol, with a U of 3.9 eV on Mn. Its volume there is 2.3% smaller. Its gap on the k-mesh is then 1.90 eV. That gives a mean electronic permittivity of 6.87 and a static one of 20.8, with the lowest vibration at 37 cm⁻¹. That relaxation, and any run in PBEsol with phonons or Berry phases, count in this record's times, but not in its values.", "The remaining notes are on the crystal's structure and ground state.", "The crystal's relaxation began in space group Cc with 28 atoms in the primitive cell, and ended within 0.03 Å of the higher symmetry of space group Cmc2_1.", "The crystal lies 18 meV per atom above another structure of this formula, one built by analogy with a form of Ce₂MnO₂Se₂, in space group P-4m2.", "Without a U, the gap in r²SCAN of a compound with moments on an open d shell can be several times too narrow."]}, "run_times": {"this_property": ["r²SCAN finite-difference Γ-point phonons with their ground state (28 atoms, 40 k-points, spin-polarised): 2.5 h on 16 vCPUs (Intel Xeon).", "r²SCAN single point with Berry-phase polarisation, 85 runs (28 atoms, 98 k-points, spin-polarised): 68 s to 6.1 min each on 16 vCPUs, summing to 5.4 h.", "HSE06 single point (28 atoms, 12 k-points, spin-polarised): 3.3 min on 16 vCPUs (Intel Xeon).", "HSE06 DFPT permittivity and Born charges with their ground state (28 atoms, 12 k-points, spin-polarised): 76 min on 32 vCPUs (Intel Xeon).", "PBEsol+U single point, 2 runs (28 atoms, spin-polarised): 19 s (20 k-points) and 1.9 min (80 k-points) on 16 vCPUs.", "PBEsol+U single point with band energies, 5 runs (28 atoms, 80 k-points, spin-polarised): from 78 s (bands at 9 k-points) to 2.7 min (bands at 52 k-points) on 16 vCPUs, summing to 9.9 min.", "PBEsol+U DFPT permittivity and Born charges with their ground state (28 atoms, 12 k-points, spin-polarised): 5.7 min on 16 vCPUs (AMD EPYC).", "PBEsol+U DFPT permittivity and Born charges with their ground state (28 atoms, 40 k-points, further k-points of its own for the field's response, spin-polarised): 32 min on 16 vCPUs (Intel Xeon).", "PBEsol+U relaxation, 2 runs (28 atoms, spin-polarised): 64 s (20 k-points, 7 steps) and 80 s (80 k-points, 2 steps) on 16 vCPUs.", "PBEsol+U DFPT Γ-point phonons, permittivity and Born charges with their ground state (28 atoms, 40 k-points, further k-points of its own for the field's response, spin-polarised): 67 min on 16 vCPUs (Intel Xeon).", "Together these used 199 vCPU-hours."]}}